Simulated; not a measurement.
{"formula": "BaAlSi", "space_group": "P6_3/mmc", "property": "electric field gradients and quadrupole couplings", "method": {"name": "r²SCAN", "program": "dft", "known_error": "In our tests on 74 crystals, 83 quadrupole couplings of various elements lay typically 10% from the measured ones, and within 25% four times in five, though small ones can be far off."}, "notes": ["The gradients are for atoms at rest. Vzz is the tensor's principal value of largest size. A coupling is the size of eQVzz/h, for the isotope's tabulated quadrupole moment Q (Stone, IAEA, INDC(NDS)-0833, 2021). A site's number counts its element's sites in the structure's order."], "caution": "Some of these results are doubtful; see the notes after them.", "values": {"sites": {"Ba1": {"Vzz_1e21_V_per_m2": -2.3, "asymmetry": 0.0, "isotope": "137Ba", "quadrupole_coupling_size_MHz": 13.1, "highest_NQR_line_MHz": 6.56}, "Ba2": {"Vzz_1e21_V_per_m2": -1.39, "asymmetry": 0.0, "isotope": "137Ba", "quadrupole_coupling_size_MHz": 7.92, "highest_NQR_line_MHz": 3.96}, "Al": {"Vzz_1e21_V_per_m2": 0.61, "asymmetry": 0.0, "Vzz_axis": "along c", "isotope": "27Al", "quadrupole_coupling_size_MHz": 2.17, "highest_NQR_line_MHz": 0.651}, "Si": {"Vzz_1e21_V_per_m2": 0.02}}}, "structure": {"cell": {"a": 4.304, "c": 20.839}, "sites": [["Ba", "2a", 0, 0, 0], ["Ba", "2b", 0, 0, 0.25], ["Al", "4f", "1/3", "2/3", 0.1255], ["Si", "4f", "1/3", "2/3", 0.6245]], "relaxed_in": "r²SCAN", "starting_structure": "a calculated one from the Alexandria database"}, "ground_state": {"method": "r²SCAN", "program": "dft", "energy_above_hull_meV_per_atom": 0, "magnetic_order": "none"}, "notes_on_the_results": {"notes": ["By Löwdin's projections, Al's p orbital along the axis of Vzz holds 0.82 electrons, and the two across it 0.68 each on average. These counts move charge from anions to cations, so they compare only between sites with like neighbours, and to about 0.03 electron. In our tests an imbalance of under 0.2 electron followed the gradient poorly.", "At Ba1, Ba2 and Si, a coarser mesh of k-points may change the gradient by up to a quarter, or by 0.04 × 10²¹ V/m² where it is small.", "At Si the asymmetry comes out as 0.00. Only Vzz is given as a value, and it shows only that the gradient is near zero, since in a metal so small a one may be mostly the k-mesh's noise."]}, "run_times": {"this_property": ["r²SCAN single point with electric field gradients (12 atoms, 675 k-points): 6 s on 16 vCPUs (AMD EPYC).", "r²SCAN single point with electric field gradients (12 atoms, 432 k-points): 16 s on 4 vCPUs (AMD EPYC).", "r²SCAN single point (12 atoms, 432 k-points): 17 s on 4 vCPUs (AMD EPYC).", "Together these used 3.8 vCPU-minutes."]}}